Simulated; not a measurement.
{"reaction": "Si(allyl)(NMe2)3 → Si(NMe2)3 + allyl", "what": "Loss of allyl from (allyl)tris(dimethylamino)silane as a radical, in the gas", "ligands": {"allyl": "allyl", "NMe2": "dimethylamido"}, "about": "Each species is calculated as one uncharged molecule in vacuum, in its lowest form found, whatever its form in a real solid, liquid or vapour. Molecules are chosen to fill series, and some have never been made.", "series": ["Loss of allyl from M(allyl)(NMe2)3 as a radical, in the gas", "Loss of X from Si(NMe2)3X as a radical, in the gas", "Loss of allyl from Si(allyl)Z3 as a radical, in the gas"], "method": {"program": "The DFT code, in Gaussian basis sets, with all electrons and scalar relativity (X2C).", "structures": "Shapes, conformers and spins were searched with the learned potential OrbMol-v2. The lowest few of each spin were then relaxed in PBE0-D3(BJ), which also gave the harmonic vibrations. That used x2c-TZVPPall on C and H, and the energies' basis on other atoms.", "energies": "Single points on those structures, each with a search for lower electronic states, in x2c-TZVPPall (quadruple zeta from K on) with added diffuse functions, and with no counterpoise correction. Open shells are unrestricted, and so is a singlet where that lowers it. Each species has the spin that is lowest in ωB97M-V, which is the main method. ωB97M(2) is a double hybrid.", "CCSD(T)": "On restricted Hartree–Fock orbitals, in x2c-TZVPPall, plus MP2's change on going to x2c-QZVPPall with added diffuse functions. Hf to Hg instead have cc-pwCVTZ-PP and cc-pwCVQZ-PP, with core potentials. The valence is correlated, with any shells just under it, and the rest is frozen. It isn't extrapolated to a complete basis. Where CCSD(T)'s reference wasn't Hartree–Fock's lowest determinant, both runs of MP2 kept that reference, by maximum overlap. ", "thermal_terms": "An ideal gas at 1 bar, of rigid rotors with PBE0-D3(BJ)'s unscaled harmonic vibrations. The entropy of modes under about 100 cm⁻¹ is damped by Grimme's formula. Only one conformer counts, so entropies and free energies of floppy molecules are rough. All the methods share these terms, and the spin–orbit shift.", "charges_and_bond_orders": "Intrinsic charges and spin populations come from the DFT code's own form of intrinsic atomic orbitals, and bond orders are Wiberg–Mayer indices in similar orbitals.", "spin_orbit_coupling": "Only degenerate radicals' first-order lowering is counted, from their PBE0 orbitals, or for a free atom from the DFT code's built-in PBE atom."}, "check_against_measurements": "This reaction counts as unchecked, as the check had too few cases like it. On 36 measured main-group bond enthalpies (nearly all to H, halogens or alkyls, and none of them to Ga or In), ωB97M-V is off by a mean of 10 kJ/mol (3.1%), and passes the marks that were set beforehand.", "check_of_the_search": "Of 139 random reactions that were searched again, with 2.5 times the effort and other random starts, 0 of 263 species and 2 of 32 saddles came out over 4 kJ/mol lower. The largest fall in a barrier was 41 kJ/mol (13%). The reaction enthalpies moved by a mean of 0.1 kJ/mol (0.04%). That leaves out 1 whose repeat hadn't ended.", "doubts": ["Some of these results are doubtful; see the notes after them."], "products_less_reactants": {"enthalpy_at_298_K_kJ_per_mol": {"ωB97M-V": 329.3, "PBE0-D3(BJ)": 299.7, "r²SCAN-D4": 277.4, "ωB97M(2)": 327.1, "CCSD(T)": 320.5}, "agreement": "The 5 values agree on its sign. They span 52 kJ/mol, or 16% of ωB97M-V's.", "its_parts_kJ_per_mol": {"ωB97M-V electronic energy": 342.2, "spin–orbit shift": 0.0, "PBE0-D3(BJ) zero-point energy": -15.9, "heating to 298 K": 3.0}, "PBE0-D3(BJ)_entropy_at_298_K_J_per_mol_K": 196, "ωB97M-V_Gibbs_energy_at_1_bar_kJ_per_mol": {"298 K": 271, "500 K": 230, "700 K": 190}, "D3(BJ)_dispersion's_part_of_PBE0's_value_kJ_per_mol": 23.5}, "the_broken_bond_in_PBE0-D3(BJ)": {"ligand": "allyl", "binds": "by 1 of its 3 possible donor atoms", "distances_Å": {"Si–C": [1.89, 2.811, 3.761]}, "sum_of_those_bonds'_orders": 0.81, "relaxed_force_constant_N_per_m": 256, "ligand's_intrinsic_charge_e": -0.33, "ligand's_Bader_charge_e": -0.72, "electronic_energy_to_part_the_unrelaxed_fragments_kJ_per_mol": 386, "their_relaxation_afterwards_kJ_per_mol": {"the rest": -5, "the ligand": -69}}, "ceilings_on_the_rate": {"method": "A rough ceiling, as no path was searched: the equilibrium constant, times the rate at which the two products would rejoin if every collision of hard spheres 5 Å across did so, and at most kT/h. A barrier to rejoining, a change of spin or the need to line up makes the real rate lower, perhaps by powers of ten. It's the forward rate alone, in the high-pressure limit, so a small molecule at a reactor's pressure can be far slower, and a surface far faster. The rates aren't checked against measurements, and an error of 10 kJ/mol changes one 8-fold at 300 °C. The methods share their entropies, whose error can be tenfold too, and isn't in the spread.", "200 °C": {"log10_of_the_rate_per_s": {"ωB97M-V": -16.2, "PBE0-D3(BJ)": -12.9, "r²SCAN-D4": -10.5, "ωB97M(2)": -15.9, "CCSD(T)": -15.2}, "spread_across_methods_in_powers_of_ten": 5.7, "in_ωB97M-V": {"set_by": "the products' parting", "ΔH_kJ_per_mol": 329, "log10_of_the_prefactor_of_exp(−ΔH/RT)_per_s": 20.1}}, "300 °C": {"log10_of_the_rate_per_s": {"ωB97M-V": -9.9, "PBE0-D3(BJ)": -7.2, "r²SCAN-D4": -5.1, "ωB97M(2)": -9.7, "CCSD(T)": -9.1}, "spread_across_methods_in_powers_of_ten": 4.7, "in_ωB97M-V": {"set_by": "the products' parting", "ΔH_kJ_per_mol": 328, "log10_of_the_prefactor_of_exp(−ΔH/RT)_per_s": 20.0}}, "400 °C": {"log10_of_the_rate_per_s": {"ωB97M-V": -5.4, "PBE0-D3(BJ)": -3.1, "r²SCAN-D4": -1.4, "ωB97M(2)": -5.2, "CCSD(T)": -4.7}, "spread_across_methods_in_powers_of_ten": 4.0, "in_ωB97M-V": {"set_by": "the products' parting", "ΔH_kJ_per_mol": 327, "log10_of_the_prefactor_of_exp(−ΔH/RT)_per_s": 19.9}}}, "species": [{"species": "Si(allyl)(NMe2)3", "name": "(allyl)tris(dimethylamino)silane", "formula": "C9H23N3Si", "spin": "singlet", "starts_relaxed": {"by the learned potential": 40, "by DFT, until clearly higher": 3}, "in_PBE0-D3(BJ)": {"bonds_to_the_centre": [{"ligand": "allyl", "count": 1, "binds": "by 1 of its 3 possible donor atoms", "distances_Å": {"Si–C": [1.89, 2.811, 3.761]}, "sum_of_those_bonds'_orders": 0.81, "relaxed_force_constant_N_per_m": 256, "ligand's_intrinsic_charge_e": -0.33}, {"ligand": "NMe2", "count": 3, "distances_Å": {"Si–N": 1.723}, "bond_order": 0.82, "relaxed_force_constant_N_per_m": 403, "ligand's_intrinsic_charge_e": -0.37}], "angles_degrees": {"N–Si–N": [106, 110, 113], "N–Si–allyl": [107, 109, 113]}, "centre's_charge_e": {"intrinsic": 1.42, "Bader": 3.08}, "dipole_moment_D": 0.83, "highest_filled_level_eV": -6.0, "orbital_gap_eV": 5.75, "zero_point_energy_kJ_per_mol": 839.8, "entropy_at_298_K_J_per_mol_K": 571, "strongest_harmonic_infrared_bands_[cm⁻¹,km/mol]": [[1022, 390], [1330, 214], [2973, 200], [2981, 242], [3014, 296]], "atoms_Å": "Si 0.000 0.000 0.000; C -1.429 -0.795 -3.386; C -1.470 -1.143 -2.106; C -0.287 -1.397 -1.241; H -2.333 -0.594 -3.947; H -0.487 -0.695 -3.915; H -2.441 -1.222 -1.623; H -0.396 -2.344 -0.702; H 0.613 -1.480 -1.857; C 2.318 -1.432 0.697; N 1.260 -0.525 1.050; C 1.522 0.202 2.267; H 2.495 -2.157 1.502; H 2.069 -1.993 -0.202; H 3.273 -0.915 0.513; H 0.674 0.840 2.521; H 2.413 0.845 2.189; H 1.687 -0.485 3.106; C 1.808 1.903 -0.898; N 0.439 1.485 -0.748; C -0.480 2.264 -1.541; H 2.463 1.296 -0.274; H 1.935 2.952 -0.599; H 2.155 1.818 -1.938; H -1.498 1.897 -1.418; H -0.458 3.322 -1.245; H -0.238 2.216 -2.611; C -1.813 1.580 1.425; N -1.471 0.312 0.834; C -2.300 -0.766 1.306; H -1.128 2.355 1.086; H -2.834 1.881 1.152; H -1.769 1.543 2.523; H -2.011 -1.712 0.847; H -2.226 -0.894 2.396; H -3.357 -0.588 1.068"}}, {"species": "Si(NMe2)3", "name": "tris(dimethylamido)silicon", "formula": "C6H18N3Si", "spin": "doublet", "⟨S²⟩_in_ωB97M-V": 0.752, "starts_relaxed": {"by the learned potential": 32, "by DFT, until clearly higher": 1}, "in_PBE0-D3(BJ)": {"bonds_to_the_centre": [{"ligand": "NMe2", "count": 3, "distances_Å": {"Si–N": 1.728}, "bond_order": 0.89, "relaxed_force_constant_N_per_m": 370, "ligand's_intrinsic_charge_e": -0.33}], "angles_degrees": {"N–Si–N": [108, 110]}, "centre's_charge_e": {"intrinsic": 1.02, "Bader": 2.32}, "centre's_intrinsic_spin_population": 0.68, "dipole_moment_D": 0.96, "highest_filled_level_eV": -4.45, "orbital_gap_eV": 3.3, "zero_point_energy_kJ_per_mol": 650.1, "entropy_at_298_K_J_per_mol_K": 510, "strongest_harmonic_infrared_bands_[cm⁻¹,km/mol]": [[1016, 439], [1243, 182], [1325, 171], [2982, 630], [3016, 274]], "atoms_Å": "Si 0.000 0.000 0.000; C -2.294 -1.256 -1.024; N -1.234 -1.208 -0.052; C -1.082 -2.426 0.703; H -3.261 -1.434 -0.537; H -2.355 -0.309 -1.560; H -2.146 -2.060 -1.758; H -0.238 -2.343 1.391; H -0.901 -3.293 0.054; H -1.980 -2.638 1.297; C 0.064 0.941 -2.590; N -0.280 1.191 -1.214; C -0.769 2.521 -0.964; H -0.813 1.019 -3.247; H 0.477 -0.064 -2.700; H 0.816 1.653 -2.955; H -0.973 2.652 0.098; H -1.700 2.715 -1.516; H -0.042 3.284 -1.272; C 1.098 1.516 2.009; N -0.021 0.727 1.562; C -1.047 0.552 2.556; H 1.855 1.578 1.225; H 1.572 1.080 2.899; H 0.791 2.539 2.265; H -0.662 0.051 3.454; H -1.862 -0.047 2.151; H -1.459 1.520 2.874"}}, {"species": "allyl", "name": "allyl radical", "formula": "C3H5", "smiles": "[CH2]C=C", "spin": "doublet", "⟨S²⟩_in_ωB97M-V": 0.783}], "notes_on_the_results": {"doubts": ["The DFT code warned of allyl in CCSD(T) (reference not lowest), so that method's value is less sure."]}, "run_times": ["search over shapes, conformers and spins, with the learned potential OrbMol-v2, 3 runs (8 to 36 atoms): 24 to 470 s each on 4 vCPUs (AMD EPYC).", "PBE0-D3(BJ) relaxations and vibrations, in the DFT code, 2 runs (28 to 36 atoms): 95 to 307 s each on 16 vCPUs (AMD EPYC).", "single points in four functionals, with PBE0's charges and bond orders, in the DFT code, 2 runs (28 to 36 atoms): 55 to 209 s each on 16 vCPUs (AMD EPYC).", "PBE0-D3(BJ) relaxations and vibrations, in the DFT code (8 atoms): 36 s on 4 vCPUs (AMD EPYC).", "single points in four functionals, with PBE0's charges and bond orders, in the DFT code (8 atoms): 14 s on 4 vCPUs (AMD EPYC).", "CCSD(T) in a triple-zeta basis, and MP2 in a quadruple-zeta one, in the DFT code, 2 runs (28 to 36 atoms): 60 to 65 s each on one H200.", "CCSD(T) in a triple-zeta basis, and MP2 in a quadruple-zeta one, in the DFT code, 2 runs (8 atoms): 27 to 34 s each on 8 vCPUs (AMD EPYC).", "PBE0-D3(BJ) single points of the two unrelaxed fragments, in the DFT code (28 atoms): 9 s on 8 vCPUs (AMD EPYC)."]}